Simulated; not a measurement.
{"formula": "BaCaVF7", "space_group": "P2_1/c", "property": "refractive index and optical absorption", "method": {"name": "r²SCAN+U by independent particles, moved to HSE06's gap, without excitons, local fields, phonons or spin–orbit coupling", "program": "dft", "known_error": "We have no test on magnets, and in our tests on 54 other crystals with direct gaps over 1.2 eV, it missed the refractive index measured below the gap by 3% on average."}, "notes": ["In a magnet one shift for all transitions is crude, and those within an ion's own shell, which colour many such crystals, are missing.", "The onsets share the error of HSE06's gap. In our tests on 44 magnetic insulators of 3d metals, HSE06 missed the measured gap, mostly an edge of absorption, by 0.7 eV on average, and was usually too wide.", "The remaining notes are on the crystal's structure and ground state.", "In our tests on five chlorides and bromides, the gap in r²SCAN with a U was up to 1.5 eV too narrow. We have tested no fluoride, whose gap may be several eV too narrow.", "r²SCAN+U can choose the wrong magnetic order, or give one to a crystal that really has none."], "caution": "The crystal's structure or ground state is in some doubt; see the notes after the results.", "structure": {"cell": {"a": 5.57, "b": 10.869, "c": 9.44, "beta": 92.04}, "sites": [["Ba", "4e", 0.2295, 0.1549, 0.476], ["Ca", "4e", 0.2174, 0.5731, 0.3642], ["V", "4e", 0.3036, 0.6532, 0.7051], ["F", "4e", 0.0246, 0.7371, 0.7726], ["F", "4e", 0.1047, 0.5206, 0.1458], ["F", "4e", 0.151, 0.5102, 0.6086], ["F", "4e", 0.2218, 0.7356, 0.5278], ["F", "4e", 0.4031, 0.5568, 0.8632], ["F", "4e", 0.4118, 0.1084, 0.8971], ["F", "4e", 0.4985, 0.7047, 0.2787]], "relaxed_in": "r²SCAN+U (U = 1 eV on V)", "starting_structure": "a calculated one from the Alexandria database"}, "values": {"refractive_index_at_long_wavelengths": 1.52, "electronic_permittivity": 2.31, "refractive_index_at_589_nm": 1.53, "refractive_index_at_589_nm_by_polarisation": {"at 21° from a": 1.52, "along b": 1.53, "at 23° from c": 1.54}, "birefringence_at_long_wavelengths": 0.015, "birefringence_at_589_nm": 0.016, "abbe_number": 82, "onset_of_direct_absorption_at_1_per_μm_eV": 6.53, "onset_above_band_gap_eV": 2.83, "onset_of_direct_absorption_at_10_per_μm_eV": 7.89, "direct_absorption_at_589_nm_per_μm": 0, "efficiency_of_an_ideal_solar_cell_0.5_μm_thick_by_direct_absorption_percent": 0.1}, "ground_state": {"method": "r²SCAN+U", "program": "dft", "energy_above_hull_meV_per_atom": 30, "magnetic_order": "ferromagnetic", "kind_of_order_is_decided_in_this_method": false}, "notes_on_the_results": {"notes": ["Every transition is moved up by 1.82 eV, which makes the least direct gap 3.70 eV, as in HSE06. That is also its band gap.", "The transition across r²SCAN+U's least direct gap, at Γ, is forbidden or nearly so: its Kane energy 2|p|²/m is under 0.01 eV. No transition at that point up to 3.0 eV higher has a mean Kane energy of 1 eV.", "Direct absorption that is under 1 per μm, but can still matter in a thick piece, begins at the least direct gap of 3.70 eV.", "Some polarisation reaches 1 per μm at 6.48 eV, and at 7.37 eV all of them do, a spread of 0.88 eV. The first polarisation lies along b and the last at 3° from a, 90° apart. In between, the strongest absorption falls back to 0.01 per μm, at 7.08 eV.", "Up to 11 eV, the mean ε₂, smoothed by 0.1 eV, has peaks of 0.53 at 8.0 eV and 2.2 at 10.8 eV.", "The remaining notes are on the crystal's structure and ground state.", "The magnetic order is undecided, since the lowest states are too close to rank with confidence."]}, "run_times": {"this_property": ["HSE06 single point with band energies (40 atoms, 16 k-points, bands at 4 k-points, spin-polarised): 2.2 min on 32 vCPUs (Intel Xeon).", "r²SCAN+U single point with independent-particle optics (40 atoms, 72 k-points, 349 bands, k·p interpolation between the k-points, spin-polarised): 2.3 min on 16 vCPUs (AMD EPYC).", "r²SCAN+U single point with independent-particle optics (40 atoms, 72 k-points, 1 k-point for the optics, 117 empty bands, spin-polarised): 7.0 min on 16 vCPUs (Intel Xeon).", "Together these used 3.7 vCPU-hours."]}}